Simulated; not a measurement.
{"material": "amorphous Ta₅₀Cu₅₀", "nominal_atomic_percent": {"Cu": 50, "Ta": 50}, "how_its_cells_were_made": "The learned potential PET-MAD-S 1.6 cooled 6 melts of about 100 atoms (starting temperature 2200 to 2400 K) at 17 to 19 K/ps, with its pressure corrected to DFT's, to 45% of their starting temperature, and then to 300 K in a few ps. VASP, in r²SCAN at one k-point, without spin, then relaxed each glass's atoms and volume at 0 K. So fast a quench leaves more disorder than a real glass has, and the composition may really crystallise or unmix.", "cell": "Number 5 of 6. One cell's values scatter about the glass's.", "atoms_in_the_cell": {"Cu": 50, "Ta": 50}, "structure": {"method": "A learned potential's quench, relaxed in r²SCAN by VASP.", "cubic_cell_side_angstrom": 11.46, "positions_angstrom": {"Cu": [[7.11, 5.88, 3.12], [9.5, 5.65, 9.98], [5.89, 1.23, 2.63], [4.58, 10.63, 10.8], [0.26, 4.46, 5.05], [3.67, 9.84, 3.32], [11.2, 2.47, 3.74], [0.07, 5.5, 8.86], [3.17, 3.04, 8.18], [6.74, 8.52, 9.53], [10.13, 3.47, 8.89], [2.23, 3.71, 3.35], [2.36, 8.03, 10.09], [9.94, 4.67, 6.88], [1.13, 0.24, 0.47], [8.07, 3.1, 6.21], [8.37, 0.73, 6.67], [5.05, 8.2, 11.21], [8.3, 1.06, 1.12], [3.81, 6.17, 10.88], [2.02, 6.03, 4.05], [6.63, 3.76, 4.38], [0.94, 3.71, 7.53], [4.32, 0.27, 8.58], [1.51, 10.27, 2.49], [11.07, 6.88, 4.11], [2.57, 5.32, 1.47], [7.58, 10.66, 2.73], [1.29, 7.48, 2.19], [5.42, 9.94, 1.62], [9.96, 11.31, 4.97], [9.35, 9.69, 1.57], [2.92, 9.41, 0.68], [7.84, 10.32, 5.25], [9.73, 3.02, 1.84], [10.33, 1.71, 11.46], [3.64, 0.64, 4.18], [10.86, 4.08, 11.21], [5.75, 10.85, 4.29], [4.29, 1.51, 6.48], [2.65, 4.71, 5.94], [6.11, 11.22, 6.85], [6.42, 10.94, 9.18], [10.22, 7.47, 1.93], [5.34, 5.52, 1.2], [10.93, 9.39, 3.46], [9.32, 6.51, 5.64], [4.38, 2.85, 4.27], [6.32, 1.57, 5.26], [1.69, 1.24, 2.97]], "Ta": [[8.56, 8.25, 3.91], [8.95, 5.49, 1.11], [2.06, 4.2, 10.39], [9.2, 4.41, 4.06], [10.31, 10.78, 10.57], [1.73, 10.49, 9.77], [8.54, 7.1, 8.04], [7.01, 6.07, 10.7], [5.04, 4.15, 6.78], [11.17, 8.33, 9.0], [6.96, 3.5, 1.82], [1.72, 9.05, 7.25], [3.22, 1.67, 10.46], [10.98, 11.09, 7.72], [4.06, 3.13, 1.43], [10.45, 8.86, 6.13], [9.12, 8.1, 10.89], [4.32, 9.08, 8.52], [7.14, 7.88, 1.53], [0.99, 11.14, 5.06], [5.16, 3.96, 10.06], [8.63, 9.83, 8.42], [1.9, 2.3, 5.43], [0.58, 6.46, 11.26], [2.07, 0.56, 7.54], [10.7, 0.3, 2.3], [0.64, 6.53, 6.56], [5.51, 6.46, 8.42], [6.32, 2.04, 8.35], [10.62, 2.14, 6.37], [4.55, 5.38, 3.87], [8.18, 3.27, 10.82], [7.46, 10.37, 11.36], [7.58, 4.48, 8.29], [2.75, 5.96, 8.4], [3.86, 10.11, 5.93], [5.67, 8.18, 4.02], [0.44, 1.73, 9.49], [3.89, 7.49, 2.14], [1.72, 8.46, 4.59], [8.49, 1.64, 3.75], [3.91, 7.14, 6.16], [0.26, 9.06, 0.47], [5.95, 1.44, 11.3], [3.58, 0.4, 1.46], [1.2, 2.74, 0.98], [6.77, 6.07, 5.76], [0.08, 5.02, 2.35], [8.77, 1.12, 9.21], [6.47, 8.65, 6.67]]}}, "density": {"method": "The volume that VASP's r²SCAN gave after the learned potential's quench.", "known_error": "Against 31 measured amorphous metals it was 3% high on average, and its root-mean-square error in a change was 9%.", "g_per_cm3": 13.5}, "resistivity": {"method": "Calculated by the Kubo–Greenwood formula, in r²SCAN without spin, by our plane-wave PAW DFT code, at 500 eV on a shifted 3×3×3 mesh. The formula's delta function is broadened to a half-width of 0.1 eV at 1/e of its height. The conductivity is averaged over the axes. The structure is VASP's relaxed one, with no thermal motion, so the temperature enters only by the Fermi function. Spin–orbit coupling, localisation beyond the cell, and a real sample's impurities, voids and surfaces are left out.", "known_error": "It narrowly missed our bar on 93 measured amorphous metals with under 40% of Mn, Fe and Co. It was about 10% low on average, and the root-mean-square error of the logarithm was 26% (32% among films), against 53% for one constant. By a split made afterwards, the 71 that are based on transition metals give 21% against 28%, with 83% of clearly different pairs in the right order, where our bar is 85%. All ten that measure over 300 µΩ cm came out at 0.4 to 0.7 of that. Only one of the 93 held nitrogen, and none was a boride or phosphide of an early transition metal.", "cautions": ["Some of these results are doubtful; see the notes after them."], "at_300_k_microohm_cm": 166.0, "at_other_broadenings_microohm_cm": {"0.05 eV": 167.0, "0.2 eV": 164.0, "0.4 eV": 156.0}, "notes_on_the_results": {"cautions": ["In this cell, the program found no broadening at which the conductivity is level at 300 K.", "Among the checked alloys that were calculated at 100 to 200 µΩ cm, one constant did as well as this method (22%), so a small difference from another such alloy may not be real."]}}, "density_of_states": {"method": "Our sums over the same levels, in r²SCAN without spin, by our plane-wave PAW DFT code, each broadened by exp(−x²/s²) with s = 0.15 eV, and counting both spins.", "known_error": "It wasn't checked against measurements. A measured Sommerfeld coefficient is larger than the bare one, by the electrons' coupling to vibrations and spins.", "at_the_fermi_level_per_ev_and_atom": 0.65}, "run_times": ["r²SCAN ground state and Kubo–Greenwood sums in our DFT code (100 atoms): 349 s on 16 vCPUs (AMD EPYC)."]}